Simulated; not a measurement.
{"conductor": "Ta (bcc)", "boundary": "Σ83 (992)[1-10] symmetric tilt boundary", "disorientation_deg": 17.9, "series": ["The resistance of grain boundaries in Ta (bcc): symmetric tilt about [1-10]", "The resistance of the Σ83 (992)[1-10] symmetric tilt boundary in cubic conductors"], "method": "Landauer transmission at zero bias between two semi-infinite perfect crystals, from plane-wave PAW DFT in our DFT code, in r²SCAN, PBEsol, LAK (the meta-GGA of Lebeda, Aschebrock and Kümmel) and PBEsol+SOC (with spin–orbit coupling), all on one structure. The junction's potential comes from a slab of 214 atoms, with about 15 Å or more of each crystal, k-points that span 38 Å or more, a Gaussian smearing of 0.1 eV and no search for lower electronic states. Each crystal's potential comes from a bulk run of its own. The plane waves fade out smoothly around 330 eV in r²SCAN, 300 eV in PBEsol, 570 eV in LAK and 300 eV in PBEsol+SOC. The conductance per area, G, is averaged over the electrons' energies at 300 K, with the atoms at rest, and is summed over 119 inequivalent k-points in r²SCAN, which the program refined. With G₁ and G₂ the perfect crystals' ballistic conductances, the specific resistance is 1/G − (1/G₁ + 1/G₂)/2, a formula that takes the arriving electrons' directions to be randomised. 1 fΩ m² is 10⁻¹⁵ Ω m². In r²SCAN, PBEsol, LAK and PBEsol+SOC we left out the program's second self-consistent run, at 300 K and on refined k-points.", "structure_found_by": "The clean boundary is flat, ordered and at 0 K. 3,888 trials on interatomic potentials, ranked by the learned potential PET-MAD, proposed its forms. r²SCAN relaxed the best in a periodic bicrystal, whose boundaries are about 13 Å apart, and this is the lowest that ended soundly, or the simplest that ties with it. It was then set between two perfect crystals at r²SCAN's lattice, which were held at the offset of that bicrystal's grains, and r²SCAN relaxed the 25 Å between them again, in a slab with about 7 Å or more of each.", "tests": "On 15 ordered grain boundaries in 11 conductors, 25 Å of each crystal in the slab changed the resistance by at most 0.5%. Relaxing a region about 10 Å thicker around each of those boundaries changed its resistance by at most 2%. As a second code, SIESTA with TBtrans repeated 200 of our smaller ordered boundaries in PBEsol, on the same structures and by the same formula. Of those, 95 had a guest, and 183 were drawn at random. It gave no result on 2 more. Our DFT code's whole resistance differed from SIESTA's by a median 1.3%, and by at most 20%.", "lab_check": "This method missed its lab check. As a share of what measured polycrystals show for each boundary crossed, which is itself uncertain by up to twofold, the median resistance of clean coincidence boundaries was about 90% in Al, 20% in Cu and 20% in Ni. Against less certain measurements it was about 50% in Au and 80% in Mo. Aluminium's coherent twin resisted 9 times as much as in its one measurement, in each of two programs. Earlier studies by this method missed too, as real boundaries in bulk metals resisted more than the calculated ones.", "doubts": ["Some of these results are doubtful; see the notes after them."], "results": {"r²SCAN": {"specific_resistance_fOhm_m2": 0.627, "conductance_per_fOhm_m2": 0.8257, "perfect_crystal's_ballistic_conductance_per_fOhm_m2": 1.71, "percent_of_channels_reflected": 51.7, "program's_estimate_of_the_k_sum's_error_in_the_conductance_percent": 0.7}, "PBEsol": {"specific_resistance_fOhm_m2": 0.594, "conductance_per_fOhm_m2": 0.8603, "perfect_crystal's_ballistic_conductance_per_fOhm_m2": 1.76, "percent_of_channels_reflected": 51.1, "program's_estimate_of_the_k_sum's_error_in_the_conductance_percent": 0.7}, "LAK": {"specific_resistance_fOhm_m2": 0.673, "conductance_per_fOhm_m2": 0.7767, "perfect_crystal's_ballistic_conductance_per_fOhm_m2": 1.63, "percent_of_channels_reflected": 52.3, "program's_estimate_of_the_k_sum's_error_in_the_conductance_percent": 0.7}, "PBEsol+SOC": {"specific_resistance_fOhm_m2": 0.604, "conductance_per_fOhm_m2": 0.8508, "perfect_crystal's_ballistic_conductance_per_fOhm_m2": 1.75, "percent_of_channels_reflected": 51.4, "program's_estimate_of_the_k_sum's_error_in_the_conductance_percent": 0.8}}, "range_across_methods_as_percent_of_their_mean": 12.7, "resistivity_that_one_such_boundary_across_a_line_every_10_nm_would_add_uOhm_cm": {"r²SCAN": 6.27, "PBEsol": 5.94, "LAK": 6.73, "PBEsol+SOC": 6.04}, "copper_calculated_likewise": {"boundary": "Σ5 (210)[001] symmetric tilt boundary", "specific_resistance_fOhm_m2": {"r²SCAN": 0.142, "PBEsol": 0.14, "LAK": 0.146}, "this_boundary's_over_that": {"r²SCAN": 4.4, "PBEsol": 4.2, "LAK": 4.6}}, "the_boundary": {"about": "In r²SCAN, for the clean boundary in the periodic bicrystal. A bond joins atoms within 3.99 Å. An atom is disturbed if its neighbours lie, as a root mean square, over a tenth of the shortest bond from their places in either grain. The grains are distorted even in their middles, so the bicrystal's two boundaries interact. ", "lattice_constants_A": [3.305, 3.305, 3.305], "energy_J_m2": 1.218, "excess_volume_A3_per_A2": 0.1, "repeat's_area_A2": 70.4, "the_boundary's_plane_is": "a glide plane", "disturbed_atoms_per_nm2": 37.0, "net_bonds_missing_per_nm2": 5.7, "shortest_distances_A": {"bicrystal": {"Ta–Ta": 2.57}, "bulk": {"Ta–Ta": 2.86}}}, "its_electrons": {"method": "r²SCAN", "percent_reflected_at_0.15_eV_below_the_Fermi_level_at_it_and_0.15_eV_above": [53, 52, 52], "least_and_most_Bader_charge_e": {"between_the_crystals": {"Ta": [-0.33, 0.17]}, "in_the_lower_crystal": {"Ta": -0.01}}}, "structure": {"repeat_in_the_plane_A": [[4.6737, 0.0, 0.0], [0.0, 15.0542, 0.0]], "lower_crystal": {"fills_the_heights_below_A": 0.565, "vectors_A": [[-4.6737, 0.0, 0.0], [0.0, -15.0542, 0.0], [2.3369, -1.6324, 0.2565]], "atoms_A": [["Ta", 0.0, 3.764, 6.593]]}, "atoms_between_A": [["Ta", 2.337, 11.199, 0.693], ["Ta", 0.0, 9.566, 0.945], ["Ta", 2.337, 7.937, 1.211], ["Ta", 0.0, 6.311, 1.481], ["Ta", 2.337, 4.683, 1.731], ["Ta", 0.0, 3.056, 1.978], ["Ta", 2.337, 1.422, 2.22], ["Ta", 0.0, 14.829, 2.473], ["Ta", 2.337, 13.182, 2.734], ["Ta", 0.0, 11.54, 3.001], ["Ta", 2.337, 9.912, 3.275], ["Ta", 0.0, 8.296, 3.539], ["Ta", 2.337, 6.681, 3.801], ["Ta", 0.0, 5.066, 4.05], ["Ta", 2.337, 3.447, 4.276], ["Ta", 0.0, 1.804, 4.511], ["Ta", 2.337, 0.144, 4.757], ["Ta", 0.0, 13.544, 5.011], ["Ta", 2.337, 11.897, 5.3], ["Ta", 0.0, 10.244, 5.601], ["Ta", 2.337, 8.621, 5.886], ["Ta", 0.0, 7.039, 6.157], ["Ta", 2.337, 5.442, 6.399], ["Ta", 0.0, 3.835, 6.616], ["Ta", 2.337, 2.198, 6.789], ["Ta", 0.0, 0.535, 7.007], ["Ta", 2.337, 13.938, 7.253], ["Ta", 0.0, 12.258, 7.562], ["Ta", 2.337, 10.592, 7.864], ["Ta", 0.0, 8.962, 8.256], ["Ta", 2.337, 7.358, 8.539], ["Ta", 0.0, 5.795, 8.799], ["Ta", 2.337, 4.182, 8.963], ["Ta", 0.0, 2.533, 9.087], ["Ta", 2.337, 0.913, 9.216], ["Ta", 0.0, 14.288, 9.524], ["Ta", 2.337, 12.578, 9.714], ["Ta", 0.0, 11.15, 10.185], ["Ta", 2.337, 9.52, 10.446], ["Ta", 0.0, 7.72, 10.996], ["Ta", 0.0, 4.351, 11.285], ["Ta", 2.337, 6.009, 11.273], ["Ta", 2.337, 2.72, 11.379], ["Ta", 2.337, 14.409, 11.528], ["Ta", 0.0, 1.075, 11.563], ["Ta", 2.337, 11.75, 12.63], ["Ta", 0.0, 10.194, 12.69], ["Ta", 2.337, 8.411, 12.783], ["Ta", 0.0, 13.456, 12.825], ["Ta", 0.0, 5.929, 13.547], ["Ta", 2.337, 0.884, 13.589], ["Ta", 0.0, 2.667, 13.681], ["Ta", 2.337, 4.222, 13.742], ["Ta", 0.0, 8.603, 14.809], ["Ta", 2.337, 6.882, 14.844], ["Ta", 2.337, 10.247, 14.993], ["Ta", 2.337, 13.536, 15.099], ["Ta", 0.0, 11.878, 15.087], ["Ta", 0.0, 0.193, 15.376], ["Ta", 2.337, 1.992, 15.926], ["Ta", 0.0, 3.623, 16.187], ["Ta", 2.337, 5.051, 16.657], ["Ta", 0.0, 6.761, 16.848], ["Ta", 2.337, 8.44, 17.156], ["Ta", 0.0, 10.06, 17.284], ["Ta", 2.337, 11.709, 17.409], ["Ta", 0.0, 13.322, 17.572], ["Ta", 2.337, 14.885, 17.833], ["Ta", 0.0, 1.435, 18.116], ["Ta", 2.337, 3.065, 18.507], ["Ta", 0.0, 4.731, 18.809], ["Ta", 2.337, 6.411, 19.119], ["Ta", 0.0, 8.063, 19.365], ["Ta", 2.337, 9.725, 19.582], ["Ta", 0.0, 11.362, 19.756], ["Ta", 2.337, 12.97, 19.973], ["Ta", 0.0, 14.566, 20.215], ["Ta", 2.337, 1.094, 20.486], ["Ta", 0.0, 2.717, 20.771], ["Ta", 2.337, 4.37, 21.072], ["Ta", 0.0, 6.017, 21.361], ["Ta", 2.337, 7.671, 21.614], ["Ta", 0.0, 9.331, 21.86], ["Ta", 2.337, 10.974, 22.095], ["Ta", 0.0, 12.593, 22.322], ["Ta", 2.337, 14.208, 22.571], ["Ta", 0.0, 0.769, 22.833], ["Ta", 2.337, 2.385, 23.097], ["Ta", 0.0, 4.013, 23.371], ["Ta", 2.337, 5.655, 23.638], ["Ta", 0.0, 7.302, 23.899], ["Ta", 2.337, 8.949, 24.152], ["Ta", 0.0, 10.583, 24.394], ["Ta", 2.337, 12.21, 24.641], ["Ta", 0.0, 13.838, 24.891], ["Ta", 2.337, 0.41, 25.161], ["Ta", 0.0, 2.039, 25.427], ["Ta", 2.337, 3.672, 25.679]], "upper_crystal": {"fills_the_heights_above_A": 25.807, "vectors_A": [[4.6737, 0.0, 0.0], [0.0, 15.0542, 0.0], [-2.3369, 1.6324, 0.2565]], "atoms_A": [["Ta", 0.0, 11.291, 19.779]]}}, "notes_on_the_results": {"doubts": ["The bicrystal in which it was searched was distorted even in its grains' middles, so thicker grains may have another form."]}, "run_times": ["r²SCAN relaxation between two leads, in our DFT code (152 atoms): 24 s on one H100.", "r²SCAN transmission in our DFT code (214 atoms): 181 s on one H100.", "PBEsol transmission in our DFT code (214 atoms): 163 s on one H100.", "LAK transmission in our DFT code (214 atoms): 241 s on one H100.", "PBEsol+SOC transmission in our DFT code (214 atoms): 995 s on one H100."]}